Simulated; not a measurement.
{"formula": "LaPd4P2", "space_group": "P4_2/mnm", "property": "plasma frequency and Fermi velocity", "method": {"name": "r²SCAN", "program": "The DFT code and BoltzTraP2 26.3.1", "known_error": "In our tests on 28 metals, its plasma frequencies missed the measured ones by 13% in the median and were mostly too high, most of all in the magnets Fe and FeSn, at 1.7 and 2.6 times the measured."}, "notes": ["BoltzTraP2 interpolated the bands from 1485 irreducible k-points. The sums over the Fermi surface are at 300 K, without spin–orbit coupling. The plasma frequency is Drude's, unscreened. All electrons are taken to have one mean free path λ, which isn't calculated. Correlations that make electrons heavier are left out."], "caution": "The crystal's structure or ground state is in some doubt; see the notes after the results.", "values": {"plasma_frequency_eV": 3.31, "rms_fermi_velocity_1e5_m_per_s": 2.78, "resistivity_times_mean_free_path_1e-16_ohm_m2": 14.4, "lowest_plasma_frequency_eV": 2.79, "highest_plasma_frequency_eV": 4.16, "resistivity_times_mean_free_path_along_best_axis_1e-16_ohm_m2": 9.81, "resistivity_times_mean_free_path_along_worst_axis_1e-16_ohm_m2": 18.9}, "structure": {"cell": {"a": 7.836, "c": 3.817}, "sites": [["La", "2a", 0, 0, 0], ["Pd", "8i", 0.1622, 0.5918, 0], ["P", "4f", 0.2795, 0.2795, 0]], "relaxed_in": "r²SCAN", "starting_structure": "a calculated one from the Alexandria database"}, "ground_state": {"method": "r²SCAN", "program": "dft", "energy_above_hull_meV_per_atom": 56, "magnetic_order": "none"}, "notes_on_the_results": {"notes": ["The plasma frequency is 2.79 eV in the ab plane and 4.16 along c, with a root mean square of 3.31. On their own k-mesh, these sums have 0.91 states per eV and atom at the Fermi level.", "The resistivity times λ is 18.9 × 10⁻¹⁶ Ω m² in the ab plane and 9.81 along c, with a harmonic mean of 14.4.", "The remaining notes are on the crystal's structure and ground state.", "The crystal lies 56 meV per atom above another structure of this formula, one built by analogy with a form of CePt₄P₂, in space group Pnma."]}, "run_times": {"this_property": ["r²SCAN single point with band energies (14 atoms, 180 k-points, bands at 42 k-points): 23 s on 4 vCPUs (AMD EPYC).", "r²SCAN single point with band energies, 9 runs (14 atoms, 180 k-points): from 10 s (bands at 100 k-points) to 37 s (bands at 742 k-points) on 16 vCPUs (AMD EPYC), summing to 3.6 min.", "BoltzTraP2, band interpolation and Boltzmann transport, 5 runs (14 atoms, 6 bands): from 3 s (42 irreducible k-points) to 15 s (1,485 irreducible k-points) on 4 vCPUs (AMD EPYC), summing to 30 s.", "Together these used 61 vCPU-minutes."]}}